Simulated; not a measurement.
{"material": "amorphous La₁O₀.₉₁N₀.₃₉ on monolayer MoTe₂", "family": "amorphous insulators on monolayer channels", "design": {"channel": "MoTe2", "host": "La", "guest": null, "share": 0.3, "nitrogen": 0.3}, "what": "one periodic stack of amorphous La₁O₀.₉₁N₀.₃₉ and monolayer MoTe₂, with two interfaces", "formula": "La54Mo12H8N22O52Te24", "method": "A stack is periodic, with one perfect trigonal prismatic sheet of 12 formula units between the two faces of a film of the insulator. The film was melted and quenched alone by the learned potential PET-MAD, with every mass set to 25 u, and four hydrogens on each face, which extra anions balance (two H₂O in an oxide). Restraints kept it within 21 Å, the anions apart, and each hydrogen on an anion near its face. That potential, with D3's dispersion, laid the sheet on the film and set the stack's height. Then r²SCAN+rVV10 relaxed its atoms for up to about eight steps at Γ, and r²SCAN at one other k-point lined up the sheet and the film's middle by the potentials at their atoms. The insulator's edges are medians over 6 cells of the glass alone, which PET-MAD quenched and r²SCAN relaxed. They are from PBE0 with 1/ε∞ of exact exchange, in one snapshot of PET-MAD's zero-point and 300 K vibrations. The sheet is cut from the 2H crystal, as r²SCAN+rVV10 relaxes that. Its edges are the free sheet's in HSE06, each moved as spin–orbit coupling moves r²SCAN's. The code is our DFT code, but for the crystal, the spin–orbit shifts and the glass's ε∞, which are VASP's.", "check_against_measurements": {"summary": "This method failed its check, against 20 barriers for holes by photoemission on MoS₂ and WS₂ of one or more layers. A change of insulator was 1.31 eV off (root mean square), where 0.5 was allowed and predicting no change gives 1.28. The values were 1.0 eV off, and the worst, one each of TiO₂ and ZnO, 2.5 eV. Three changes of channel on silica were 0.95 eV off, against 0.57. Six conduction edges by internal photoemission were from 0.4 eV too low to 1.4 eV too high. These figures are from before hydrogen was tethered to the anions in the melt. The channel's gap, which the barrier for electrons subtracts, is unchecked, as are the density, the permittivity and the bonds.", "properties": {}}, "caveats": ["The barriers rest on the dipoles of the film's faces, which the potential and the assumed amount of hydrogen set, and the standard errors leave that out. The potential feels no long-range field, and nothing keeps a film unpolarised. So a stack's barriers are for the film's middle, between faces whose own can differ by 2 eV. An insulator that is grown on a sheet may meet it quite differently, and its screening of the sheet's gap isn't included.", "A stack has a gap if r²SCAN gives it over 0.3 eV at its one k-point. The others are averaged in, and the mean is unsound if they are the majority.", "By our own rule, a cell is partly crystallised if its cations' strongest Bragg peak is over half a perfect crystal's. Glassy ones have 0.15 to 0.4 of it, and some lie between.", "The hybrid's gaps of these glasses can miss those of real films by about 2 eV either way. Silica's is 9.9 eV against a measured 8.9 (Afanas'ev and Stesmans, 2000).", "The quick quench leaves defects in some films, such as molecules of water, or silicon with under four anions."], "this_stack": {"electron_barrier_ev": null, "hole_barrier_ev": null, "r2scan_gap_at_one_k_point_ev": 0.104}, "mean_of_all_stacks": {"electron_barrier_ev": null, "hole_barrier_ev": null, "percent_with_a_gap": 0.0}, "partly_crystallised": false, "strongest_bragg_peak_of_the_cations": 0.338, "closest_pair_across_without_hydrogen": {"atoms": "Te–O", "angstrom": 3.14}, "hydrogens_on_no_anion": 0, "oxygens_with_two_or_more_hydrogens": 0, "quench_ps": 15.3, "structure_from_learned_potential": {"lattice_angstrom": [[12.271, 0.0, 0.0], [-6.135, 10.627, 0.0], [0.0, 0.0, 26.829]], "sites_fractional": [["Mo", 0.1418, 0.6714, 0.069], ["Te", 0.8139, 0.3353, 0.9991], ["Te", 0.8052, 0.3362, 0.1333], ["Mo", 0.3051, 0.9982, 0.0662], ["Te", 0.9779, 0.6721, 0.0008], ["Te", 0.9736, 0.6672, 0.1354], ["Mo", 0.1458, 0.1692, 0.0697], ["Te", 0.8098, 0.8352, 0.0], ["Te", 0.8064, 0.8315, 0.1348], ["Mo", 0.3125, 0.4997, 0.0693], ["Te", 0.9749, 0.1666, 0.0057], ["Te", 0.973, 0.1652, 0.1355], ["Mo", 0.4765, 0.838, 0.0661], ["Te", 0.1432, 0.5023, 0.0067], ["Te", 0.1446, 0.5034, 0.1368], ["Mo", 0.4713, 0.3332, 0.0663], ["Te", 0.1403, 0.0024, 0.0008], ["Te", 0.1437, 0.0004, 0.1358], ["Mo", 0.6424, 0.6681, 0.0662], ["Te", 0.3054, 0.3332, 0.9997], ["Te", 0.3114, 0.3345, 0.137], ["Mo", 0.8036, 0.9972, 0.0684], ["Te", 0.4742, 0.6671, 0.0001], ["Te", 0.4788, 0.6727, 0.1329], ["Mo", 0.6462, 0.1675, 0.0655], ["Te", 0.3061, 0.8326, 0.9993], ["Te", 0.3111, 0.8373, 0.1335], ["Mo", 0.8103, 0.5026, 0.0661], ["Te", 0.4746, 0.1655, 0.9996], ["Te", 0.4758, 0.1652, 0.1307], ["Mo", 0.9759, 0.8356, 0.0682], ["Te", 0.6398, 0.4984, 0.9999], ["Te", 0.64, 0.499, 0.1315], ["Mo", 0.9736, 0.3348, 0.0704], ["Te", 0.6435, 0.0008, 0.9979], ["Te", 0.6404, 0.002, 0.1342], ["O", 0.2036, 0.0482, 0.7742], ["O", 0.9367, 0.9776, 0.8028], ["La", 0.621, 0.571, 0.551], ["N", 0.281, 0.6651, 0.3269], ["O", 0.7174, 0.6048, 0.6373], ["La", 0.73, 0.1257, 0.617], ["N", 0.586, 0.7103, 0.7963], ["La", 0.4822, 0.83, 0.8573], ["La", 0.0847, 0.5436, 0.3568], ["O", 0.2924, 0.5979, 0.5848], ["La", 0.3912, 0.528, 0.6533], ["N", 0.7757, 0.5572, 0.2523], ["O", 0.5505, 0.7502, 0.6412], ["La", 0.4589, 0.0258, 0.7084], ["O", 0.7365, 0.029, 0.5421], ["N", 0.2081, 0.072, 0.3829], ["O", 0.4792, 0.8723, 0.2404], ["La", 0.9565, 0.0773, 0.5243], ["O", 0.1893, 0.8559, 0.5396], ["O", 0.0637, 0.6506, 0.4251], ["N", 0.721, 0.3178, 0.3172], ["La", 0.8226, 0.6543, 0.4201], ["O", 0.008, 0.844, 0.4601], ["N", 0.3843, 0.9801, 0.3117], ["N", 0.5696, 0.7548, 0.3399], ["La", 0.2286, 0.7347, 0.4866], ["La", 0.6798, 0.5936, 0.7296], ["La", 0.7644, 0.8083, 0.8424], ["La", 0.8781, 0.4222, 0.258], ["N", 0.752, 0.3301, 0.5984], ["La", 0.4269, 0.815, 0.6006], ["La", 0.1088, 0.1666, 0.641], ["N", 0.0454, 0.9923, 0.574], ["N", 0.6775, 0.2514, 0.4578], ["O", 0.6169, 0.424, 0.7849], ["La", 0.2232, 0.0321, 0.4797], ["La", 0.5507, 0.3464, 0.451], ["N", 0.4666, 0.4928, 0.4829], ["La", 0.1427, 0.2173, 0.389], ["O", 0.9107, 0.7947, 0.3538], ["La", 0.1243, 0.1732, 0.817], ["La", 0.2638, 0.7967, 0.2644], ["La", 0.9592, 0.7603, 0.5358], ["O", 0.0514, 0.5197, 0.6751], ["O", 0.8309, 0.5012, 0.7315], ["La", 0.385, 0.2449, 0.7379], ["La", 0.4624, 0.8757, 0.3657], ["O", 0.8385, 0.7103, 0.7903], ["La", 0.186, 0.9285, 0.6207], ["O", 0.1686, 0.3902, 0.8084], ["O", 0.0426, 0.3801, 0.2944], ["O", 0.9253, 0.142, 0.3654], ["O", 0.8752, 0.245, 0.7758], ["La", 0.8083, 0.1816, 0.86], ["N", 0.3956, 0.8651, 0.7752], ["La", 0.5982, 0.7859, 0.2571], ["La", 0.5092, 0.2474, 0.6036], ["La", 0.7722, 0.9032, 0.3668], ["O", 0.1769, 0.3761, 0.6558], ["O", 0.445, 0.8219, 0.5153], ["O", 0.6256, 0.5023, 0.3845], ["La", 0.301, 0.3398, 0.5265], ["O", 0.0286, 0.6383, 0.2995], ["O", 0.3061, 0.8432, 0.6633], ["La", 0.2693, 0.4601, 0.2835], ["La", 0.0107, 0.8683, 0.7475], ["O", 0.8881, 0.0674, 0.6491], ["La", 0.3944, 0.5175, 0.7983], ["La", 0.4834, 0.5785, 0.3975], ["N", 0.3228, 0.5977, 0.7279], ["O", 0.2919, 0.131, 0.6569], ["O", 0.4105, 0.9489, 0.8863], ["La", 0.6396, 0.8442, 0.4922], ["O", 0.8219, 0.9118, 0.2761], ["La", 0.5459, 0.8048, 0.7286], ["O", 0.3474, 0.6106, 0.869], ["N", 0.3229, 0.9149, 0.4409], ["La", 0.2837, 0.1028, 0.2999], ["N", 0.3176, 0.4008, 0.3536], ["O", 0.0735, 0.1872, 0.7306], ["O", 0.3567, 0.3046, 0.8254], ["La", 0.092, 0.4611, 0.5966], ["La", 0.75, 0.1862, 0.385], ["O", 0.7034, 0.9749, 0.8426], ["La", 0.8436, 0.0526, 0.7372], ["N", 0.4082, 0.207, 0.5144], ["O", 0.9972, 0.5829, 0.5611], ["La", 0.8828, 0.5539, 0.6463], ["O", 0.8017, 0.2064, 0.234], ["La", 0.884, 0.5649, 0.8186], ["N", 0.9917, 0.7937, 0.6601], ["O", 0.7721, 0.7888, 0.545], ["O", 0.6731, 0.032, 0.3205], ["La", 0.9164, 0.146, 0.276], ["La", 0.2094, 0.7031, 0.7286], ["O", 0.7058, 0.7515, 0.4312], ["La", 0.8287, 0.4009, 0.518], ["La", 0.9235, 0.778, 0.2704], ["O", 0.7421, 0.3282, 0.8413], ["O", 0.1397, 0.1824, 0.4733], ["N", 0.7494, 0.531, 0.4987], ["La", 0.157, 0.4564, 0.8875], ["O", 0.7715, 0.8371, 0.7151], ["O", 0.7264, 0.5706, 0.8768], ["O", 0.4901, 0.5413, 0.2513], ["O", 0.1351, 0.9027, 0.2801], ["O", 0.0951, 0.7551, 0.79], ["O", 0.4383, 0.403, 0.5952], ["N", 0.0232, 0.5547, 0.8863], ["O", 0.4588, 0.456, 0.7197], ["O", 0.5501, 0.2492, 0.6903], ["O", 0.4773, 0.242, 0.2518], ["O", 0.4825, 0.1555, 0.79], ["La", 0.5495, 0.327, 0.8546], ["La", 0.6068, 0.4258, 0.3041], ["N", 0.6367, 0.9793, 0.4289], ["La", 0.2982, 0.9562, 0.8234], ["O", 0.068, 0.2653, 0.5648], ["La", 0.5296, 0.0488, 0.492], ["La", 0.5844, 0.0986, 0.2624], ["La", 0.705, 0.2871, 0.751], ["La", 0.1326, 0.8562, 0.3781], ["O", 0.5096, 0.0475, 0.596], ["N", 0.6527, 0.0485, 0.7033], ["N", 0.0157, 0.2271, 0.8828], ["O", 0.1546, 0.2134, 0.2655], ["La", 0.8225, 0.8408, 0.6325], ["La", 0.0874, 0.3869, 0.7311], ["H", 0.7286, 0.559, 0.2211], ["H", 0.4652, 0.2603, 0.2179], ["H", 0.154, 0.1939, 0.2305], ["H", 0.4976, 0.5185, 0.2175], ["H", 0.9961, 0.1683, 0.9128], ["H", 0.0827, 0.6457, 0.8968], ["H", 0.741, 0.5717, 0.9122], ["H", 0.9615, 0.5164, 0.9153]]}, "structure_after_r2scan": {"lattice_angstrom": [[12.271, 0.0, 0.0], [-6.135, 10.627, 0.0], [0.0, 0.0, 26.829]], "sites_fractional": [["Mo", 0.0813, 0.6556, 0.0664], ["Te", 0.7483, 0.3192, 0.9973], ["Te", 0.7416, 0.3188, 0.133], ["Mo", 0.2431, 0.9806, 0.0624], ["Te", 0.9155, 0.6536, 0.9988], ["Te", 0.9129, 0.6533, 0.1322], ["Mo", 0.0788, 0.1542, 0.0637], ["Te", 0.7438, 0.8182, 0.9977], ["Te", 0.7449, 0.8149, 0.1326], ["Mo", 0.2497, 0.4838, 0.0669], ["Te", 0.9056, 0.1489, 0.9994], ["Te", 0.913, 0.1482, 0.134], ["Mo", 0.4105, 0.8205, 0.0652], ["Te", 0.0761, 0.4805, 0.0044], ["Te", 0.0791, 0.4842, 0.1335], ["Mo", 0.4093, 0.3166, 0.0635], ["Te", 0.0767, 0.9855, 0.9965], ["Te", 0.0797, 0.9863, 0.1303], ["Mo", 0.5784, 0.6516, 0.0649], ["Te", 0.2453, 0.32, 0.9966], ["Te", 0.2463, 0.3157, 0.1324], ["Mo", 0.744, 0.9825, 0.0667], ["Te", 0.4117, 0.6532, 0.9991], ["Te", 0.4139, 0.6552, 0.133], ["Mo", 0.5813, 0.153, 0.0635], ["Te", 0.2449, 0.8149, 0.9957], ["Te", 0.2463, 0.8215, 0.1322], ["Mo", 0.747, 0.4851, 0.0645], ["Te", 0.4123, 0.1502, 0.996], ["Te", 0.4093, 0.1478, 0.1283], ["Mo", 0.9113, 0.8187, 0.0643], ["Te", 0.5782, 0.4844, 0.9977], ["Te", 0.577, 0.4818, 0.13], ["Mo", 0.9055, 0.3112, 0.068], ["Te", 0.5795, 0.9836, 0.9976], ["Te", 0.5784, 0.9873, 0.1321], ["O", 0.2231, 0.06, 0.778], ["O", 0.9528, 0.998, 0.8076], ["La", 0.6407, 0.5792, 0.5506], ["N", 0.2752, 0.6662, 0.3324], ["O", 0.7412, 0.6112, 0.6369], ["La", 0.7548, 0.1358, 0.6173], ["N", 0.6063, 0.7355, 0.8005], ["La", 0.5004, 0.8349, 0.8602], ["La", 0.0778, 0.5374, 0.3595], ["O", 0.3179, 0.6056, 0.5861], ["La", 0.418, 0.5372, 0.6539], ["N", 0.7673, 0.5467, 0.2495], ["O", 0.5761, 0.758, 0.6399], ["La", 0.4862, 0.0366, 0.7098], ["O", 0.743, 0.0294, 0.5419], ["N", 0.2132, 0.0691, 0.3761], ["O", 0.4758, 0.8637, 0.2386], ["La", 0.975, 0.0786, 0.5258], ["O", 0.2174, 0.8666, 0.5398], ["O", 0.0526, 0.6318, 0.4313], ["N", 0.7162, 0.3087, 0.3147], ["La", 0.8387, 0.6533, 0.4202], ["O", 0.0297, 0.8496, 0.4593], ["N", 0.3772, 0.9692, 0.3112], ["N", 0.5726, 0.7484, 0.3396], ["La", 0.2424, 0.734, 0.4879], ["La", 0.7084, 0.6028, 0.7292], ["La", 0.7844, 0.8207, 0.8467], ["La", 0.8734, 0.4152, 0.2577], ["N", 0.7813, 0.3409, 0.5973], ["La", 0.4507, 0.8224, 0.6006], ["La", 0.1368, 0.1755, 0.6408], ["N", 0.0747, 0.0012, 0.5723], ["N", 0.7033, 0.2544, 0.4589], ["O", 0.6496, 0.4393, 0.7883], ["La", 0.2458, 0.0369, 0.4811], ["La", 0.5744, 0.3477, 0.4521], ["N", 0.4796, 0.4987, 0.4842], ["La", 0.1497, 0.2114, 0.389], ["O", 0.9187, 0.7934, 0.3538], ["La", 0.1507, 0.1869, 0.8198], ["La", 0.2621, 0.7884, 0.2642], ["La", 0.9834, 0.7702, 0.535], ["O", 0.074, 0.524, 0.6752], ["O", 0.8585, 0.5142, 0.7327], ["La", 0.4093, 0.2542, 0.7394], ["La", 0.4653, 0.8733, 0.3675], ["O", 0.86, 0.7235, 0.7932], ["La", 0.2111, 0.936, 0.6217], ["O", 0.195, 0.4034, 0.8117], ["O", 0.0343, 0.3747, 0.297], ["O", 0.9312, 0.1318, 0.3641], ["O", 0.9049, 0.2522, 0.7761], ["La", 0.8421, 0.1895, 0.8593], ["N", 0.4176, 0.8746, 0.7774], ["La", 0.5992, 0.7806, 0.258], ["La", 0.5374, 0.2604, 0.6048], ["La", 0.783, 0.8989, 0.3659], ["O", 0.204, 0.3844, 0.6547], ["O", 0.4607, 0.8245, 0.5144], ["O", 0.6368, 0.5016, 0.384], ["La", 0.3202, 0.3403, 0.5278], ["O", 0.0225, 0.6322, 0.3003], ["O", 0.3338, 0.8517, 0.6651], ["La", 0.2724, 0.4625, 0.2892], ["La", 0.0312, 0.8824, 0.7495], ["O", 0.915, 0.075, 0.6472], ["La", 0.4229, 0.5301, 0.8002], ["La", 0.4971, 0.5773, 0.4], ["N", 0.3456, 0.6049, 0.7291], ["O", 0.3154, 0.1375, 0.6582], ["O", 0.3984, 0.9278, 0.8932], ["La", 0.6548, 0.8447, 0.4919], ["O", 0.824, 0.9045, 0.2738], ["La", 0.5675, 0.8139, 0.7284], ["O", 0.3793, 0.615, 0.8745], ["N", 0.3238, 0.9023, 0.4373], ["La", 0.2756, 0.0901, 0.2929], ["N", 0.3248, 0.4015, 0.3557], ["O", 0.1044, 0.1974, 0.7311], ["O", 0.3828, 0.3157, 0.8264], ["La", 0.1169, 0.4684, 0.5971], ["La", 0.7631, 0.1838, 0.3853], ["O", 0.722, 0.9787, 0.8664], ["La", 0.8724, 0.0634, 0.7346], ["N", 0.433, 0.2122, 0.5148], ["O", 0.0247, 0.5961, 0.562], ["La", 0.9091, 0.5625, 0.6456], ["O", 0.7999, 0.2018, 0.2297], ["La", 0.9061, 0.5779, 0.82], ["N", 0.0171, 0.8069, 0.6628], ["O", 0.798, 0.7996, 0.544], ["O", 0.6789, 0.0283, 0.3181], ["La", 0.9162, 0.1415, 0.2754], ["La", 0.2309, 0.7136, 0.73], ["O", 0.7206, 0.7516, 0.4312], ["La", 0.8581, 0.4138, 0.5166], ["La", 0.926, 0.7674, 0.2714], ["O", 0.7699, 0.3315, 0.8433], ["O", 0.1574, 0.18, 0.4731], ["N", 0.7601, 0.5269, 0.4993], ["La", 0.1835, 0.47, 0.8895], ["O", 0.7964, 0.845, 0.7155], ["O", 0.7476, 0.5753, 0.8808], ["O", 0.4851, 0.5362, 0.2507], ["O", 0.1384, 0.8953, 0.2632], ["O", 0.1177, 0.7706, 0.7903], ["O", 0.4603, 0.4092, 0.5954], ["N", 0.0597, 0.5822, 0.8852], ["O", 0.4874, 0.4688, 0.722], ["O", 0.5768, 0.2612, 0.6924], ["O", 0.4772, 0.2336, 0.25], ["O", 0.5069, 0.1654, 0.792], ["La", 0.5764, 0.3344, 0.8558], ["La", 0.6009, 0.4182, 0.304], ["N", 0.6507, 0.9794, 0.4284], ["La", 0.3179, 0.9631, 0.8249], ["O", 0.0867, 0.2709, 0.5635], ["La", 0.5597, 0.058, 0.4969], ["La", 0.585, 0.0945, 0.2631], ["La", 0.7344, 0.2984, 0.7521], ["La", 0.1503, 0.8568, 0.3793], ["O", 0.5356, 0.059, 0.5982], ["N", 0.68, 0.0604, 0.7045], ["N", 0.0515, 0.2439, 0.8938], ["O", 0.1521, 0.2149, 0.2648], ["La", 0.8446, 0.8469, 0.6325], ["La", 0.1193, 0.399, 0.7314], ["H", 0.7134, 0.5488, 0.2205], ["H", 0.4679, 0.252, 0.2158], ["H", 0.1654, 0.2143, 0.2293], ["H", 0.4894, 0.5125, 0.2167], ["H", 0.0269, 0.1619, 0.9127], ["H", 0.123, 0.6758, 0.8902], ["H", 0.7696, 0.5813, 0.9156], ["H", 0.0015, 0.5584, 0.9155]]}, "definitions": "The barrier for holes is the channel's valence edge less the insulator's, and that for electrons is the insulator's conduction edge less the channel's. By our own rule, the glass's valence edge passes over one filled level for every 20 anions, which in oxides usually puts it 0.2 to 0.7 eV under the highest, and with nitrogen can put it further. Its conduction edge passes over up to as many empty levels that are spread over fewer than ten atoms.", "notes_on_the_results": {"why_null": "Most of this design's stacks have no gap, so charge can cross their interfaces and pin the line-up. The mean barriers are left null, as are those of each stack with no gap."}, "run_times": ["r²SCAN and HSE06 on the channel in our DFT code, 2 runs (3 to 12 atoms): 17 to 235 s each on 16 vCPUs (AMD EPYC, Intel Xeon).", "melt, quench and vibrations of the glass with PET-MAD, 6 runs (92 atoms): 809 to 1,671 s each on 4 vCPUs (AMD EPYC, Intel Xeon).", "r²SCAN relaxation of the glass in our DFT code, 6 runs (92 atoms): 412 to 1,314 s each on 16 vCPUs (AMD EPYC).", "levels of the glass in our DFT code, once with HSE06 and twice with dielectric-dependent PBE0, 6 runs (92 atoms): 327 to 481 s each on 16 vCPUs (AMD EPYC).", "melt and quench of the film with PET-MAD, 16 runs (136 atoms): 1,942 to 4,006 s each on 4 vCPUs (AMD EPYC).", "relaxation of the sheet on the film with PET-MAD and D3, 16 runs (172 atoms): 446 to 1,077 s each on 4 vCPUs (AMD EPYC).", "r²SCAN+rVV10 relaxation of the stack in our DFT code, 16 runs (172 atoms): 159 to 588 s each on 16 vCPUs (AMD EPYC, Intel Xeon)."]}